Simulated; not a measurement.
{"formula": "Sb2Te3", "space_group": "P-3m1", "property": "lattice thermal conductivity", "of": {"temperature_K": 600}, "method": {"name": "the phonons' Boltzmann equation with three-phonon, four-phonon and isotope scattering, and wave-like tunnelling between branches, on forces from r²SCAN+rVV10", "program": "The DFT code, phono3py 4.13 and FourPhonon 1.3, with our own scripts for the force constants", "known_error": "In our tests near 300 K, some in PBEsol, crystals that were too anharmonic for this method or had imaginary modes came out at 0.3 to 4 times the measured value."}, "notes": ["An element's sites are numbered in the order in which the structure lists them.", "Wavevectors q are in the reciprocal axes of the conventional cell.", "The values leave out spin–orbit coupling.", "The remaining notes are on the crystal's structure and ground state.", "Without spin–orbit coupling, a narrow gap in r²SCAN+rVV10 of a compound of Sb, Te, Hg or Tl can be too wide as well as too narrow.", "With spin–orbit coupling a gap in r²SCAN+rVV10 is usually too narrow, so it needn't be nearer the real one than the gap without."], "caution": "Some of these results are doubtful; see the notes after them.", "structure": {"cell": {"a": 4.267, "c": 10.584}, "sites": [["Sb", "2d", "1/3", "2/3", 0.1876], ["Te", "1a", 0, 0, 0], ["Te", "2d", "1/3", "2/3", 0.6514]], "relaxed_in": "r²SCAN+rVV10", "starting_structure": "a calculated one from the Open Quantum Materials Database"}, "values": {"conductivity_W_per_m_K": null}, "ground_state": {"method": "r²SCAN+rVV10", "program": "dft", "energy_above_hull_meV_per_atom": 0, "magnetic_order": "none"}, "notes_on_the_results": {"notes": ["The conductivity isn't settled, since at 600 K the calculated widths of its phonons are on average 8.1% of their frequencies, and we trust this perturbation theory only up to 8%. The fitted force constants give no imaginary phonon.", "Much of the heat would pass by tunnelling between modes, which this method overestimates in a crystal of weakly bound layers, chains or molecules. The solution itself came to 0.86 W/(m K), as a mean over directions. That and the figures below may be far off, and count as no values. In our tests, crystals that were too anharmonic mostly came out at 0.4 to 0.9 times their measured conductivities, but CuI at 4 times. The force constants were fitted to the forces in 114 randomly displaced supercells, with Born charges found by perturbation theory with r²SCAN.", "By direction, the solution came to 1.12 W/(m K) in the plane of a and b, and 0.35 along c. The lowest isn't settled, since much of it is tunnelling between modes, which this method overestimates across weakly bound layers or chains.", "The heat capacity is 1.24 MJ/(m³ K). In displacements as large as classical thermal motion's, the cubic forces are 30% of the harmonic ones. The strongest bonds set that figure, which says little of a loosely held atom. Over all the modes, most of which carry little heat, the phonons' widths are on average 8.1% of their frequencies. Four-phonon collisions make 13% of the scattering of those that carry the heat.", "Half of the heat is carried by phonons below 29 cm⁻¹, and nine tenths below 97, in a spectrum that reaches 175. Half is carried by free paths of over 9.2 nm, in modes that hold 1.8% of the heat capacity. Half is carried by phonons that are faster than 1.4 km/s, and half by those that live longer than 6.3 ps. These medians follow whichever modes still carry the heat, so more scattering can raise them.", "By frequency, in steps of 20 cm⁻¹ from zero, the shares of the heat are 34, 32, 13, 7, 5, 3 and 4%, with 2% above 140. By branch, counted from the lowest at each wavevector, the first 6 carry 25, 27, 24, 3, 3 and 2%, and the other 9 together 16%.", "These are the 8 modes with the largest shares of the heat on this mesh of 2,527 wavevectors, each with its number of equivalent wavevectors, its frequency, speed and lifetime, and their joint share: branch 3 at q = (1/19, 0, 0), ×6, 15 cm⁻¹, 3.0 km/s, 33 ps, 4.8%; branch 2 at q = (1/19, 0, 0), ×6, 8 cm⁻¹, 1.7 km/s, 59 ps, 2.6%; branch 3 at q = (1/19, 0, 1/7), ×6, 17 cm⁻¹, 2.5 km/s, 25 ps, 2.2%; branch 3 at q = (0, 1/19, 1/7), ×6, 18 cm⁻¹, 2.6 km/s, 22 ps, 2.0%; branch 1 at q = (1/19, 0, 0), ×6, 7 cm⁻¹, 1.5 km/s, 46 ps, 1.6%; branch 3 at q = (1/19, 1/19, 1/7), ×12, 26 cm⁻¹, 2.4 km/s, 11 ps, 1.4%; branch 1 at q = (0, 1/19, 1/7), ×6, 9 cm⁻¹, 1.5 km/s, 44 ps, 1.4%; branch 2 at q = (0, 1/19, 1/7), ×6, 10 cm⁻¹, 1.4 km/s, 45 ps, 1.3%. The modes nearest Γ also stand for the longer waves that the mesh misses, so their shares, and those of the lowest frequencies, depend on the mesh.", "It would be 15% higher without four-phonon scattering, the same with one isotope of each element, and 1% lower by relaxation times, which treat every collision as resisting the flow. Tunnelling between modes gives 22% of it, or 0.19 W/(m K), which is left out of the shares of the heat above. Our own correction for the longest sound waves, which phono3py's mesh samples poorly, gives 7% of the conductivity. In grains of 100 nm, whose walls scatter every phonon, it is 0.74 W/(m K), or 86% as much. That includes 0.19 W/(m K) of tunnelling, which was calculated again with the walls' scattering added to the modes' widths. Of the heat in those grains, tunnelling aside, half is carried below 35 cm⁻¹ and nine tenths below 109, and the lowest three branches carry 71%. Tunnelling isn't calculated again for the mean values without four-phonon scattering and with one isotope of each element, but is held at 0.19 W/(m K).", "By the fitted force constants, the lowest optical mode at Γ is 48 cm⁻¹, moving the atoms mostly perpendicular to c, with 56% of its kinetic energy on Sb and 44% on Te (44% on Te2); and the lowest mode of the waves that double the cell, at A, is 14 cm⁻¹, moving the atoms mostly perpendicular to c, with 61% of its kinetic energy on Te (40% on Te2 and 21% on Te1) and 39% on Sb. Under 40 cm⁻¹ the fit can be off by tens of cm⁻¹, and can hide a weak instability. A mode can be low because its atoms are heavy, so these shares needn't show which atom is held most loosely.", "At 600 K its phonons are strongly damped. Heat then also shifts their frequencies, which is left out, and can change the value by a third or more.", "A separate calculation of its harmonic spectrum, by frozen waves, found no imaginary mode at its own wavevectors."]}, "run_times": {"this_property": ["Drawing of randomly displaced supercells: 1 s on 4 vCPUs (AMD EPYC).", "r²SCAN+rVV10 single point, 118 runs: from 11 s (20 atoms, 3×3×3 k-mesh) to 37 s (30 atoms, 36 k-points) on 16 vCPUs (AMD EPYC), summing to 48 min.", "r²SCAN DFPT permittivity and Born charges with their ground state (5 atoms, 243 k-points, 3,087-point k-mesh for the density and further k-points of its own for the field's response): 39 s on 16 vCPUs (AMD EPYC).", "phono3py and FourPhonon, phonon Boltzmann transport with three-phonon scattering and randomly sampled four-phonon processes, after a fit of force constants to given forces (5 atoms, 2,527 three-phonon q-points): 2.9 min on 16 vCPUs (AMD EPYC).", "Together these used 14 vCPU-hours."]}}